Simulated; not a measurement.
{"formula": "Ba6NiAg2", "space_group": "P2_1/c", "property": "orbital make-up of the electronic states", "method": {"name": "r²SCAN, with Löwdin's projections of the states", "program": "our DFT code", "known_error": "In our tests on 61 crystals, our DFT code and VASP agreed within 0.05 eV on a centre and 1 point on a share nine times in ten, but another choice of orbitals often changes a share by 10 to 60% of itself, and typically moves a centre by 0.1 eV, or by 0.3 for an early metal's d and 0.7 for a metal's p."}, "notes": ["Our DFT code projects the states on free atoms' orbitals, made orthogonal by Löwdin's method, and our own script averages over energy, so counts and shares are approximate.", "A shell's centre is the mean energy of the middle 80% of its filled states, over all its element's atoms, and its marks are the means around their 10% and 90% points. Its count includes its share of the bonds, so a formally empty shell has one too.", "Energies are from the Fermi level, and states are counted down to −12 eV, or −17 for Ba 5p. A shell may have gaps between its marks, so its centre is a mean and needn't be a level. Weight in a distant band can pull a mark far out, and the centre too.", "Densities of states are of both spins, and are converged to about 5%, except beside narrow peaks and in dips. Those at the Fermi level are averaged over about 0.1 eV, so beside a steep edge they take in its tail.", "The rest of the states lies in shells that aren't named, such as most elements' outer s, or in no orbital, as between the atoms. Most metals' empty p shells aren't projected on, so their neighbours' counts and shares take in part of that weight.", "The empty d shell of Ba is projected on for the shares, and not for the counts.", "The d shell of Ba is wide enough to take in part of the neighbours' states, so its weight at the Fermi level can be too high.", "These states are calculated without spin–orbit coupling, which would split Ba 5p.", "The remaining notes are on the crystal's structure and ground state.", "r²SCAN can give a metal moments that are too large, or that the real one lacks, and can choose the wrong order."], "caution": "The crystal's structure or ground state is in some doubt; see the notes after the results.", "structure": {"cell": {"a": 7.872, "b": 8.796, "c": 13.85, "beta": 123.74}, "sites": [["Ba", "4e", 0.1103, 0.0347, 0.2456], ["Ba", "4e", 0.2295, 0.6899, 0.0651], ["Ba", "4e", 0.3823, 0.1677, 0.0628], ["Ni", "2a", 0, 0, 0], ["Ag", "4e", 0.3, 0.1134, 0.7497]], "relaxed_in": "r²SCAN", "starting_structure": "a calculated one from the Alexandria database"}, "values": {"filled_shells": {"Ba 5p": {"electrons_per_atom": 6.0, "centre_eV": -14.46, "lower_mark_eV": -14.7, "upper_mark_eV": -14.3}, "Ni 3d": {"electrons_per_atom": 9.2, "centre_eV": -1.61, "lower_mark_eV": -1.7, "upper_mark_eV": -1.5}, "Ag 4d": {"electrons_per_atom": 9.9, "centre_eV": -4.85, "lower_mark_eV": -4.9, "upper_mark_eV": -4.8}}, "states_at_the_fermi_level_per_eV_per_atom": 0.75, "mean_states_per_eV_per_atom_in_ranges_from_the_fermi_level": {"−1.5 to 0 eV": 0.62, "−0.3 to 0 eV": 0.74, "0 to 0.3 eV": 0.81, "0 to 1.5 eV": 1.49}, "shares_at_the_fermi_level_percent": {"Ba 5d": 72, "Ni 3d": 2, "Ag 4d": 1, "the rest": 25}, "states_at_the_fermi_level_per_eV_per_atom_of_its_element": {"Ba 5d": 0.81, "Ni 3d": 0.16, "Ag 4d": 0.019}}, "ground_state": {"method": "r²SCAN", "program": "our DFT code", "energy_above_hull_meV_per_atom": 27, "magnetic_order": "ferromagnetic", "kind_of_order_is_decided_in_this_method": false}, "notes_on_the_results": {"notes": ["Within 1.5 eV of the Fermi level the density of states, per eV and atom and averaged over about 0.1 eV, is highest (2.22) at the lower end of that range. Within 1.5 eV of the Fermi level it is lowest (0.30) at −1.35 eV.", "The remaining notes are on the crystal's structure and ground state.", "The magnetic order is undecided, since a rougher run with opposed spins, which are slight within the atomic spheres, ended near or below parallel spins and wasn't followed up."]}, "run_times": {"this_property": ["Our DFT code, r²SCAN single point with density of states, 4 runs (18 atoms, 432-point k-mesh for the density of states, spin-polarised): from 36 min (210 k-points) to 43 min (60 k-points) on 16 vCPUs (AMD EPYC), summing to 2.6 h.", "Of these, the runs added for the analysis of the shells (methods run: r²SCAN) used 21 vCPU-hours.", "Of these, the runs added for the analysis of the Fermi level (methods run: r²SCAN) used 22 vCPU-hours.", "A calculation may also rest on runs that weren't added for it."]}}